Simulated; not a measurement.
{"formula": "NaCa3MgFeSi4O14", "space_group": "P1", "property": "orbital make-up of the electronic states", "method": {"name": "r²SCAN+U (U = 2.5 eV on Fe), with Löwdin's projections of the states", "program": "our DFT code", "known_error": "In our tests on eleven compounds of Cr to Ni, VASP's U, which acts on other orbitals than our DFT code's, gave the d states 1 to 9 points more of the valence edge, in one made the lowest empty state another band's, and moved the d states' centre up by up to 0.4 eV and the anion's p down by up to 0.6 in the five where those were compared, while another choice of orbitals often changes a share by 10 to 60% of itself."}, "notes": ["Our DFT code projects the states on free atoms' orbitals, made orthogonal by Löwdin's method, and our own script averages over energy, so counts and shares are approximate.", "A shell's centre is the mean energy of the middle 80% of its filled states, over all its element's atoms, and its marks are the means around their 10% and 90% points. Its count includes its share of the bonds, so a formally empty shell has one too.", "What a shell has below the lowest energy that is counted, as in the 2s bands of N, O and F, is left out, so its count can be short.", "Energies are from the valence-band top, and states are counted down to −12 eV. A shell may have gaps between its marks, so its centre is a mean and needn't be a level. Weight in a distant band can pull a mark far out, and the centre too.", "The U lowers the filled states of the shell that it acts on and raises the empty ones, so these figures depend on its size.", "The shares of the highest filled and the lowest empty state are means over any states that are degenerate with them. Those within 0.3 eV can differ, since a flatter band nearby can outweigh that state.", "The rest of the states lies in shells that aren't named, such as most elements' outer s, or in no orbital, as between the atoms. Most metals' empty p shells aren't projected on, so their neighbours' counts and shares take in part of that weight.", "The empty d shell of Ca is projected on for the shares, and not for the counts.", "The d shell of Ca is wide enough to take in part of the neighbours' states, so its weight in the filled states can be too high.", "The remaining notes are on the crystal's structure and ground state.", "In our tests on oxides, the gap in r²SCAN with a U missed measured ones by 0.5 eV on average, and was about as often too wide as too narrow.", "r²SCAN+U can choose the wrong magnetic order, or give one to a crystal that really has none."], "caution": "The crystal's structure or ground state is in some doubt; see the notes after the results.", "structure": {"cell": {"a": 5.038, "b": 7.773, "c": 7.861, "alpha": 89.63, "beta": 87.92, "gamma": 89.58}, "sites": [["Na", "1a", 0.0029, -0.0083, -0.0006], ["Ca", "1a", 0.0026, 0.3395, 0.3197], ["Ca", "1a", 0.9762, 0.8305, 0.4919], ["Ca", "1a", 1.0115, 0.5249, 0.8525], ["Mg", "1a", 0.4945, 0.6722, 0.1684], ["Fe", "1a", 0.5057, 0.1903, 0.6686], ["Si", "1a", 0.4236, 0.5406, 0.5206], ["Si", "1a", 0.4494, 0.8153, 0.803], ["Si", "1a", 0.5515, 0.0387, 0.3097], ["Si", "1a", 0.5678, 0.3221, 0.0306], ["O", "1a", 0.2362, 0.0476, 0.333], ["O", "1a", 0.2529, 0.3415, 0.0369], ["O", "1a", 0.264, 0.5894, 0.3518], ["O", "1a", 0.2747, 0.3674, 0.5987], ["O", "1a", 0.3012, 0.7459, 0.9749], ["O", "1a", 0.3219, 1.004, 0.7611], ["O", "1a", 0.3155, 0.6917, 0.6551], ["O", "1a", 0.6718, 0.1646, 0.1547], ["O", "1a", 0.7054, 0.2843, 0.8419], ["O", "1a", 0.6868, 0.8542, 0.2715], ["O", "1a", 0.707, 0.1114, 0.4774], ["O", "1a", 0.73, 0.4874, 0.0969], ["O", "1a", 0.7383, 0.5281, 0.5051], ["O", "1a", 0.7663, 0.801, 0.787]], "relaxed_in": "r²SCAN+U (U = 2.5 eV on Fe)", "starting_structure": "a calculated one from the Materials Project"}, "values": {"filled_shells": {"Fe 3d": {"electrons_per_atom": 5.7, "centre_eV": -5.17, "lower_mark_eV": -6.7, "upper_mark_eV": -1.4}, "Si 3p": {"electrons_per_atom": 0.9, "centre_eV": -3.79, "lower_mark_eV": -6.3, "upper_mark_eV": -1.6}, "O 2p": {"electrons_per_atom": 5.2, "centre_eV": -2.24, "lower_mark_eV": -5.1, "upper_mark_eV": -0.5}}, "shares_within_0.3_eV_of_the_valence_band_top_percent": {"O 2p": 93, "Fe 3d": 4, "Ca 3d": 1, "Si 3p": 1, "the rest": 2}, "shares_within_0.3_eV_of_the_conduction_band_bottom_percent": {"Fe 3d": 89, "O 2p": 9, "Ca 3d": 1, "Si 3p": 1, "the rest": 1}, "shares_of_the_highest_filled_state_percent": {"O 2p": 92, "Fe 3d": 6, "the rest": 1}, "shares_of_the_lowest_empty_state_percent": {"Fe 3d": 90, "O 2p": 7, "the rest": 2}, "other_spins_edge_below_the_valence_band_top_eV": 0.15, "other_spins_edge_above_the_conduction_band_bottom_eV": 1.74, "top_and_bottom_have_opposite_spins": true}, "ground_state": {"method": "r²SCAN+U", "program": "our DFT code", "energy_above_hull_meV_per_atom": 31, "magnetic_order": "ferromagnetic", "kind_of_order_is_decided_in_this_method": false}, "notes_on_the_results": {"notes": ["The remaining notes are on the crystal's structure and ground state.", "The magnetic order is undecided, since the lowest states are too close to rank with confidence.", "The gap depends on the order: in r²SCAN+U and on the same k-points, another state, with opposed spins and no net moment, has a gap that is 0.07 eV wider."]}, "run_times": {"this_property": ["Our DFT code, r²SCAN+U single point with density of states, 2 runs (24 atoms, 80 k-points, 539-point k-mesh for the density of states, spin-polarised): 2.8 to 7.7 min each on 16 vCPUs.", "Of these, the runs added for the analysis of the shells (methods run: r²SCAN+U) used 2.0 vCPU-hours.", "Of these, the runs added for the analysis of the band edges (methods run: r²SCAN+U) used 45 vCPU-minutes.", "A calculation may also rest on runs that weren't added for it."]}}